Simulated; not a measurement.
{"formula": "C24H16N2", "space_group": "P-1", "property": "spin–orbit splittings at the band edges", "method": {"name": "r²SCAN with spin–orbit coupling", "program": "dft", "known_error": "In our tests on 11 semiconductors with no atom heavier than tellurium, r²SCAN's split-off energies were typically 5% under the measured ones (in Carrier and Wei, arXiv:cond-mat/0403409), while its gaps are usually too narrow, and its spin splittings have had only one test against measurement (Sakano et al., arXiv:1205.3005)."}, "notes": ["The bands, and so the gap, were made self-consistent with spin–orbit coupling, with no atom moved.", "The crystal has an inversion, which with time reversal keeps every level twofold, so no band's spins are split.", "Coordinates of k are in the reciprocal axes of the conventional cell."], "caution": "The crystal's structure or ground state is in some doubt; see the notes after the results.", "values": {"r²SCAN_gap_without_the_coupling_eV": 1.7, "r²SCAN_gap_with_the_coupling_eV": 1.7, "valence_top_at": "zone-boundary point k = (0, 0, 0.5)", "conduction_bottom_at": "zone-boundary point k = (0, 0, 0.5)", "valence_spin_splitting_meV": 0, "valence_spin_splitting_coefficient_α_eV_Å": 0, "conduction_spin_splitting_meV": 0, "conduction_spin_splitting_coefficient_α_eV_Å": 0}, "structure": {"cell": {"a": 6.644, "b": 7.964, "c": 9.139, "alpha": 81.33, "beta": 70.87, "gamma": 62.6}, "sites": [["C", "2i", 0.0268, 0.2184, 0.371], ["C", "2i", 0.1115, 0.9344, 0.8451], ["C", "2i", 0.1356, 0.9972, 0.0903], ["C", "2i", 0.1881, 0.7994, 0.5859], ["C", "2i", 0.2427, 0.9347, 0.9391], ["C", "2i", 0.2445, 0.8644, 0.6893], ["C", "2i", 0.2849, 0.3264, 0.7737], ["C", "2i", 0.3023, 0.6272, 0.3435], ["C", "2i", 0.3354, 0.4241, 0.8599], ["C", "2i", 0.351, 0.7262, 0.4312], ["C", "2i", 0.4399, 0.251, 0.6303], ["C", "2i", 0.4577, 0.553, 0.1998], ["H", "2i", 0.1238, 0.3078, 0.8184], ["H", "2i", 0.1443, 0.6042, 0.3891], ["H", "2i", 0.2449, 0.9888, 0.1592], ["H", "2i", 0.2129, 0.4832, 0.9718], ["H", "2i", 0.4334, 0.8819, 0.8904], ["H", "2i", 0.3958, 0.1755, 0.5662], ["H", "2i", 0.4234, 0.8517, 0.6541], ["H", "2i", 0.4177, 0.4737, 0.1361], ["N", "2i", 0.197, 0.2402, 0.3385]], "relaxed_in": "r²SCAN+rVV10", "starting_structure": "a measured one from the Crystallography Open Database"}, "ground_state": {"method": "r²SCAN+rVV10", "program": "dft", "energy_above_hull_meV_per_atom": 227, "magnetic_order": "none"}, "notes_on_the_results": {"notes": ["Without the coupling, neither edge is a threefold level that lies clear of the other bands, so no split-off energy is given.", "The remaining notes are on the crystal's structure and ground state.", "Its volume ends 8% smaller and its cell's b ends 7% shorter than in the measured structure from which it began. The calculation leaves out thermal and zero-point expansion.", "In our tests on crystals of molecules, so narrow a gap in r²SCAN+rVV10 was typically 25 to 40% narrower than HSE06's, which may itself be too narrow."]}, "run_times": {"this_property": ["r²SCAN single point, 2 runs (42 atoms): 6 s (24 k-points) and 13 s (120 k-points) on 16 vCPUs (AMD EPYC).", "r²SCAN single point with band energies, 2 runs (42 atoms, 24 k-points): 7 s (bands at 22 k-points) and 15 s (bands at 130 k-points) on 16 vCPUs (AMD EPYC).", "r²SCAN+SOC single point with band energies (42 atoms, 24 k-points, with a search for the band edges over many further k-points): 22 s on 16 vCPUs (AMD EPYC).", "Together these used 17 vCPU-minutes."]}}